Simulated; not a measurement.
{"formula": "Cs2NpO2Se2", "space_group": "C2/m", "property": "effective masses", "method": {"name": "r²SCAN+rVV10 without spin–orbit coupling or phonons, as the bare bands' conductivity masses, averaged over each edge's carriers at 300 K", "program": "The DFT code and BoltzTraP2 26.3.1"}, "notes": ["A carrier's mass is the harmonic mean over directions.", "The distance to the next band is the least at one k-point, among the states within 0.1 eV of the edge.", "The moments are held in their order, which a real crystal may have lost at 300 K. Another order, even of nearly the same energy, can halve or double a heavy mass.", "Values are capped at 50 mₑ. A heavier mass is only rough, and the interpolation's noise can make it far too light.", "In reality an actinide's 5f bands are much changed by spin–orbit coupling and by correlation, which are left out, so the figures for any edge that is made of them are only a rough guide.", "The remaining notes are on the crystal's structure and ground state.", "A partly filled 5f shell has several states in r²SCAN, and a calculation can end in one that is up to 0.1 eV per atom above the lowest, with another gap and another ranking of the magnetic orders.", "The ground state's moments on neptunium are the spins alone, without the orbital moments that spin–orbit coupling brings. The real moments on neptunium, and their order, may be quite different, or they may vanish.", "r²SCAN puts the filled 5f levels of neptunium too high and the empty ones too low, so the real gap may be much wider than r²SCAN's.", "With spin–orbit coupling a gap in r²SCAN+rVV10 is usually too narrow, so it needn't be nearer the real one than the gap without.", "r²SCAN+rVV10 can choose the wrong magnetic order, or give one to a crystal that really has none."], "caution": "Some of these results are doubtful; see the notes after them.", "values": {"electron_mass_mₑ": 3.4, "electron_masses_by_direction_mₑ": {"along b": 1.4, "along c": 7.7, "normal to the bc plane": "over 50"}, "electron_density_of_states_mass_mₑ": 6.4, "effective_density_of_conduction_states_at_300_K_per_cm3": 4e+20, "distance_to_the_next_conduction_band_of_its_spin_eV": 0.1, "hole_mass_mₑ": 3.7, "hole_masses_by_direction_mₑ": {"at 17° from a": 2.3, "along b": 4.5, "at 17° from the normal to the ab plane": 6.2}, "hole_density_of_states_mass_mₑ": 6.5, "effective_density_of_valence_states_at_300_K_per_cm3": 4.1e+20, "distance_to_the_next_valence_band_of_its_spin_eV": 0.0}, "structure": {"cell": {"a": 13.637, "b": 4.269, "c": 7.991, "beta": 119.77}, "sites": [["Cs", "4i", 0.1793, 0, 0.7007], ["Np", "2a", 0, 0, 0], ["O", "4i", 0.1467, 0, 0.0637], ["Se", "4i", 0.4594, 0, 0.7385]], "relaxed_in": "r²SCAN+rVV10", "starting_structure": "a calculated one from the Alexandria database"}, "ground_state": {"method": "r²SCAN+rVV10", "program": "dft", "energy_above_hull_meV_per_atom": 105, "magnetic_order": "antiferromagnetic"}, "notes_on_the_results": {"notes": ["Electrons: 1.35 mₑ along b, 7.74 along c and 750 normal to the bc plane, with a harmonic mean of 3.44. Their density-of-states mass, with all bands and valleys, is 6.37 mₑ. At the edge's own wavevector, the next band of its spin lies 0.20 eV higher. Among the states within 0.1 eV of the edge, that vertical distance falls to about 0.10 eV.", "The magnetic cell is twice as large as the crystal's primitive cell. That folds the bands, so the next band can be the same one, brought from another wavevector."], "on_the_method": {"known_error": "We have no test on magnets or on bands as narrow as its electrons' and holes', whose masses depend strongly on the functional, and whose real carriers often hop as small polarons."}}, "run_times": {"this_property": ["r²SCAN+rVV10 single point with band energies, 5 runs (14 atoms, 144 k-points, spin-polarised): from 75 s (bands at 76 k-points) to 3.3 min (bands at 320 k-points) on 16 vCPUs (Intel Xeon), summing to 13 min.", "BoltzTraP2, band interpolation and Boltzmann transport (14 atoms, 18 bands, 595 irreducible k-points): 13 s on 4 vCPUs (AMD EPYC).", "Together these used 3.6 vCPU-hours."]}}